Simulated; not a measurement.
{"formula": "RuAs2", "space_group": "Pnnm", "property": "elastic stiffness", "method": {"name": "r²SCAN, from the stresses under strains of about 1% with the atoms relaxed, at 0 K", "program": "dft", "known_error": "In our tests of r²SCAN on semiconductors and insulators without moments, the bulk modulus was typically 6% from the measured one (167 crystals), and the shear modulus 4%, mostly too high (57)."}, "notes": ["The constants are the independent ones, in Voigt's notation, with x along a and y in the plane of a and b.", "The first three moduli are a polycrystal's, as Hill's means of Reuss's and Voigt's bounds, and they give the sound speeds and the Debye temperature. The hydrostatic bulk modulus is a single crystal's, in the limit of zero pressure. The minimum conductivity is Cahill's estimate of what vibrations alone would carry in the same solid fully disordered, at high temperature, and isn't the crystal's.", "An elastically stable crystal can still have unstable vibrations."], "values": {"bulk_modulus_GPa": 163, "shear_modulus_GPa": 119, "young_modulus_GPa": 288, "poisson_ratio": 0.21, "elastically_stable": true, "elastic_constants_GPa": {"C11": 329, "C12": 101, "C13": 107, "C22": 397, "C23": 41.9, "C33": 266, "C44": 78.5, "C55": 148, "C66": 149}, "density_g_per_cm3": 8.24, "hydrostatic_bulk_modulus_GPa": 161, "bulk_modulus_bounds_GPa": [161, 166], "shear_modulus_bounds_GPa": [114, 124], "universal_anisotropy_index": 0.47, "bulk_over_shear_modulus": 1.37, "young_moduli_along_x_y_z_GPa": [267, 365, 230], "linear_compressibilities_along_x_y_z_per_TPa": [1.55, 1.82, 2.85], "longitudinal_sound_speed_km_per_s": 6.26, "transverse_sound_speed_km_per_s": 3.81, "mean_sound_speed_km_per_s": 4.21, "debye_temperature_K": 488, "minimum_lattice_thermal_conductivity_W_per_m_K": 1.2}, "measured": ["Measured: density 8.25 g/cm³ (marcasite, from X-ray cell).", "Measured: density 8.364 g/cm³ (loellingite, 298 K)."], "structure": {"cell": {"a": 5.435, "b": 6.202, "c": 3.001}, "sites": [["Ru", "2a", 0, 0, 0], ["As", "4g", 0.1708, 0.3667, 0]], "relaxed_in": "r²SCAN", "starting_structure": "a measured one from the Crystallography Open Database"}, "ground_state": {"method": "r²SCAN", "program": "dft", "energy_above_hull_meV_per_atom": 0, "magnetic_order": "none"}, "notes_on_the_results": {"notes": ["The remaining notes are on the crystal's structure and ground state.", "At its size, the gap in r²SCAN is typically 20 to 40% too narrow, by our tests, and can be under half the real one."]}, "run_times": {"this_property": ["r²SCAN relaxation in a fixed cell for the elastic constants, 6 runs (6 atoms, 500 k-points): from 21 s (3 steps) to 31 s (4 steps) on 16 vCPUs, summing to 2.7 min."]}}